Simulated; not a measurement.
{"formula": "RbBi(SeO4)2", "space_group": "P-3", "property": "band gap under pressure", "method": {"name": "r²SCAN, from cells of slightly less and more volume with the shape and atoms relaxed, at 0 K", "program": "dft", "known_error": "In our tests of r²SCAN on nine mostly stiff crystals without moments, the gap's dE/d ln V was on average 1.0 eV from the measured one and its dE/dP 7 meV per GPa, though a soft crystal's error per GPa can be many times that."}, "notes": ["The slopes leave out spin–orbit coupling, which can change them.", "The remaining notes are on the crystal's structure and ground state.", "With spin–orbit coupling a gap in r²SCAN is usually too narrow, so it needn't be nearer the real one than the gap without."], "caution": "Some of these results are doubtful; see the notes after them.", "values": {"gap_slope_with_pressure_meV_per_GPa": 14.5, "gap_slope_with_log_volume_eV": -0.22, "least_direct_gap_slope_with_log_volume_eV": -0.41, "hydrostatic_bulk_modulus_GPa": 15.2}, "structure": {"cell": {"a": 5.294, "c": 8.829}, "sites": [["Rb", "1a", 0, 0, 0], ["Bi", "1b", 0, 0, 0.5], ["Se", "2d", "1/3", "2/3", 0.2668], ["O", "2d", "1/3", "2/3", 0.0838], ["O", "6g", 0.0486, 0.3642, 0.3322]], "relaxed_in": "r²SCAN", "starting_structure": "a calculated one, made by putting other elements into a structure from the Materials Project or the Crystallography Open Database and relaxing it with the learned potential PET-OMat"}, "ground_state": {"method": "r²SCAN", "program": "dft", "energy_above_hull_meV_per_atom": 25, "band_gap_eV": 3.84, "band_gap_with_spin_orbit_eV": 3.4, "magnetic_order": "none"}, "notes_on_the_results": {"notes": ["With 2% less and more volume (steps of 0.02 in ln V), and the shape and atoms relaxed, the pressure changes by +0.32 and −0.29 GPa, which is a bulk modulus of 15.2 GPa. Each 1% of volume changes a by 0.21% and c by 0.58%.", "The r²SCAN gap changes by +4 meV when squeezed and by −5 meV when stretched, so dE/d ln V is −0.22 eV and dE/dP is 14.5 meV per GPa.", "The least direct gap changes by +7 meV when squeezed and by −9 meV when stretched, so its dE/d ln V is −0.41 eV and its dE/dP is 26.8 meV per GPa.", "A slope of under 1 eV in the volume is within the method's error, so even its sign is unsure.", "The remaining notes are on the crystal's structure and ground state.", "The crystal lies 25 meV per atom above another structure of this formula, one built by analogy with a form of RbLaSe₂O₈, in space group P2_1/c.", "Without spin–orbit coupling, a wide gap in r²SCAN of an oxide of Bi is typically within about 10% of the measured edge of absorption."]}, "run_times": {"this_property": ["r²SCAN relaxation in a fixed cell, 7 runs (12 atoms, 192 k-points): from 7 s (2 steps) to 24 s (5 steps) on 16 vCPUs (Intel Xeon), summing to 78 s.", "r²SCAN single point with band energies, 3 runs (12 atoms, 48 k-points, bands at 50 k-points): 17 to 20 s each on 4 vCPUs (Intel Xeon), summing to 57 s.", "Together these used 25 vCPU-minutes."]}}